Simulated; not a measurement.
{"material": "amorphous SiO₂/largely crystalline HfO₂ with an oxide layer of 50% Ge and 50% Mo", "family": "dipole layers between amorphous silica and largely crystalline hafnia", "design": {"dopant": "Mo", "codopant": "Ge", "share": 50}, "added_cations_1e14_per_cm2": {"Ge": 3.63, "Mo": 3.63}, "method": "Learned potentials made this structure. NEP89 quenched the two films, and PET-MAD relaxed them, and then, with every mass set to 25 u, melted the middle of the stack at 5000 K, held it at 3200 K for 4.5 ps, cooled it to 1400 K in 9 ps and then to 100 K, and relaxed it. r²SCAN at 500 eV (PAW, Γ point, dipole correction) then relaxed it for up to 12 steps, towards 0.12 eV/Å. Atoms tagged 0 stayed where the potentials put them, and those tagged 2 moved as one body. The undoped stacks' and crystalline oxides' values were calculated beforehand in the DFT code, with the same PAW files. A threshold shift is the vacuum step of a blank, which is the same stack with a layer of HfO₂, less this stack's.", "check_against_measurements": "This method missed its check: for six elements, differences between mean shifts were 0.32 V off, where 0.25 was allowed and predicting no change gives 0.44. That supports a large change's direction, and not its size. The other quantities are unchecked. No measured shift was compared for Ge. No measured shift was compared for Mo.", "limits": "There is no silicon channel, gate metal or fixed charge, and the layer was put at the interface by hand. The potentials have no explicit long-range electrostatics. PET-MAD's energies favour large dipoles more than r²SCAN's do, so it probably exaggerates differences between layers. The slab's free faces can set its gap. The melt's height is fixed by an assumed volume for each oxide, which the added thickness mostly repeats.", "note": "This is one small glass. Its step scatters from glass to glass by 0.6 to 1.2 V, depending on the layer, so only the mean of many is a prediction. A state's shares are as the DFT code divides it among the atoms, and another division would give other shares.", "zero_of_the_shifts": "The blank only adds HfO₂ to HfO₂, which should shift nothing, yet its vacuum step lies 0.26 ± 0.05 V from that of the stack with no layer, for an unknown cause. So the zero of these shifts is unsure by about that much, and those from the blank were mostly more negative than the measured ones.", "threshold_shift_of_all_cells_V": {"mean": -0.362, "standard_error": 0.067, "cells": 127, "mean_from_the_stack_with_no_layer": -0.097}, "r2SCAN": {"vacuum_step_hafnia_less_silica_eV": -0.577, "slab_gap_eV": 2.602, "highest_filled_state_shares": {"O": 0.96, "Si": 0.0, "Hf": 0.04, "Ge": 0.0, "Mo": 0.0}, "lowest_empty_state_shares": {"O": 0.39, "Si": 0.0, "Hf": 0.06, "Ge": 0.01, "Mo": 0.54}, "threshold_shift_V": -1.016, "largest_force_left_eV_per_angstrom": 0.505, "dopants": {"Ge": {"effective_coordination_number": 4.37, "oxygen_bond_angstrom": 1.788, "share_of_its_oxygens_on_Si": 0.06, "share_of_its_oxygens_on_Hf": 0.75}, "Mo": {"effective_coordination_number": 3.99, "oxygen_bond_angstrom": 1.79, "share_of_its_oxygens_on_Si": 0.06, "share_of_its_oxygens_on_Hf": 0.65}}, "Si_O_Si_bridges": 47, "oxygens_on_one_Si": 2, "O_O_bonds": 0}, "structure_from_the_learned_potentials": {"cell_angstrom": [10.5, 10.5, 30.0], "elements": "O O O Si O O Si O O Si Si Si O O Si Si O Si O Si O Si Si Si O O Si O Si O O O Si Si O O Si O O Si O O Si O O O O O O O O O O Si O Si Si O O Si O O O O O O O O Si O O O O O O O Hf Hf Hf Hf Hf Hf O Hf O Hf O O O O Hf O Hf O O O Hf O O Hf O O O O O O Hf Hf O O O O Hf Hf O O O O O O O O O O Hf O O O O O Hf Hf Hf Hf O Hf O Hf O O O O O Hf O O O O Ge O Ge Ge Mo Mo O O O Mo O O O O Mo O O O O Ge O O O O", "tags": "1001000010000011101111011111001000101000010000101111001100011000011101012112222121111112122211222211221111112121212121112122212122112222121212211111111111111111111111111111", "positions_angstrom": [[9.955, 9.993, 10.827], [1.394, 6.51, 7.452], [8.62, 4.161, 5.194], [0.394, 6.556, 11.035], [8.257, 10.079, 8.734], [5.277, 7.773, 5.666], [3.845, 8.242, 6.234], [9.301, 0.424, 6.632], [5.02, 8.372, 10.175], [4.896, 7.31, 8.944], [1.675, 0.043, 8.82], [8.517, 4.153, 8.322], [9.757, 8.275, 7.366], [2.667, 0.768, 7.783], [8.394, 9.984, 10.368], [7.004, 2.262, 11.082], [7.726, 4.774, 14.788], [6.628, 7.547, 6.52], [4.244, 5.968, 9.624], [2.618, 0.221, 11.858], [4.026, 2.233, 9.915], [7.29, 7.588, 12.234], [4.367, 3.67, 6.237], [4.541, 8.312, 11.738], [7.872, 8.584, 11.088], [9.803, 5.51, 11.669], [8.336, 4.966, 11.223], [0.486, 7.852, 12.024], [2.022, 5.938, 6.069], [6.277, 7.185, 8.087], [5.644, 2.363, 11.974], [3.202, 4.806, 6.102], [3.911, 0.792, 6.772], [8.727, 9.536, 7.283], [6.541, 2.583, 9.548], [3.847, 7.892, 7.838], [0.046, 9.406, 12.234], [3.892, 2.138, 5.814], [4.679, 3.568, 7.826], [0.535, 7.675, 8.172], [0.061, 2.708, 6.363], [8.014, 3.424, 11.638], [7.195, 4.681, 5.864], [7.486, 8.92, 6.452], [1.434, 8.998, 8.416], [0.747, 5.16, 5.352], [6.677, 0.325, 13.771], [3.81, 9.864, 5.991], [10.462, 7.096, 9.576], [7.662, 0.774, 11.061], [5.851, 8.163, 12.664], [3.072, 1.734, 12.236], [7.202, 4.192, 7.402], [10.064, 4.243, 6.014], [7.22, 6.05, 11.707], [3.384, 5.701, 10.999], [5.148, 2.332, 8.755], [7.341, 6.294, 5.803], [0.371, 0.977, 8.618], [4.13, 2.687, 11.465], [2.271, 0.082, 10.298], [2.702, 7.331, 5.48], [9.688, 4.899, 7.465], [8.979, 2.593, 8.439], [5.714, 4.137, 5.386], [1.775, 5.734, 10.836], [3.797, 4.265, 11.625], [8.279, 4.999, 9.63], [9.943, 1.676, 7.487], [3.688, 6.958, 11.98], [5.21, 1.019, 7.768], [3.794, 9.657, 12.19], [9.959, 0.934, 24.806], [2.324, 0.076, 16.66], [6.776, 2.068, 20.612], [1.209, 3.327, 22.79], [2.962, 4.744, 23.271], [1.209, 2.082, 24.378], [8.215, 7.326, 24.381], [8.084, 0.416, 20.702], [6.461, 4.746, 23.27], [8.253, 3.735, 20.601], [1.309, 7.096, 20.341], [8.499, 9.278, 17.554], [9.85, 9.915, 21.176], [1.426, 3.495, 20.615], [6.4, 7.391, 20.746], [8.221, 8.576, 22.798], [9.03, 3.465, 18.582], [1.211, 5.855, 22.991], [9.962, 9.991, 23.284], [1.213, 8.576, 22.798], [9.983, 5.337, 17.861], [9.345, 1.976, 20.551], [9.965, 8.623, 24.76], [2.961, 8.625, 24.754], [8.21, 2.08, 24.376], [2.959, 3.377, 24.746], [6.064, 1.161, 16.615], [2.276, 6.458, 18.765], [9.96, 3.376, 24.751], [4.71, 0.606, 22.987], [10.238, 9.245, 16.67], [8.778, 8.198, 19.238], [3.717, 5.513, 17.502], [2.898, 9.694, 21.173], [4.693, 8.975, 20.533], [10.403, 2.665, 15.416], [4.712, 5.859, 22.983], [3.113, 2.424, 17.35], [6.458, 3.376, 24.742], [8.549, 6.768, 16.7], [2.959, 9.993, 23.28], [4.978, 3.124, 20.657], [2.966, 6.182, 24.799], [0.703, 6.911, 17.581], [8.213, 0.603, 22.992], [4.103, 7.45, 19.366], [2.94, 7.896, 17.238], [1.679, 8.57, 14.932], [2.96, 0.936, 24.802], [8.607, 0.447, 18.676], [1.208, 0.604, 22.993], [4.708, 3.333, 22.787], [6.46, 9.994, 23.279], [6.402, 9.946, 21.149], [6.462, 6.183, 24.798], [3.235, 2.087, 20.272], [8.216, 3.327, 22.79], [8.213, 5.856, 22.987], [4.919, 7.448, 17.385], [2.746, 0.762, 18.742], [4.709, 2.082, 24.372], [4.714, 7.329, 24.377], [9.961, 6.181, 24.803], [9.962, 4.742, 23.275], [9.397, 9.537, 13.367], [1.212, 7.328, 24.382], [4.485, 3.583, 15.635], [6.463, 8.625, 24.751], [3.065, 4.528, 21.064], [4.712, 8.581, 22.795], [6.458, 0.936, 24.8], [1.053, 8.953, 20.676], [6.442, 4.562, 21.143], [5.881, 6.617, 15.66], [6.599, 8.481, 18.098], [6.218, 6.065, 18.285], [3.269, 2.275, 15.531], [0.986, 1.909, 19.299], [9.822, 1.879, 18.678], [4.298, 3.884, 17.379], [1.544, 8.958, 16.559], [7.571, 6.39, 15.217], [1.288, 10.336, 12.686], [4.098, 0.934, 14.745], [1.171, 4.688, 18.889], [5.649, 0.129, 15.352], [10.144, 4.44, 16.143], [5.273, 3.494, 18.716], [4.4, 10.246, 19.039], [8.018, 7.4, 13.715], [7.314, 7.004, 19.352], [7.757, 9.812, 15.72], [10.106, 4.4, 21.187], [1.763, 2.586, 14.788], [8.54, 5.648, 19.486], [8.384, 0.123, 14.256], [9.117, 1.676, 14.289], [5.062, 9.09, 15.984], [1.448, 9.686, 18.873], [10.254, 1.59, 16.977]]}, "structure_after_r2SCAN": {"cell_angstrom": [10.5, 10.5, 30.0], "elements": "O O O Si O O Si O O Si Si Si O O Si Si O Si O Si O Si Si Si O O Si O Si O O O Si Si O O Si O O Si O O Si O O O O O O O O O O Si O Si Si O O Si O O O O O O O O Si O O O O O O O Hf Hf Hf Hf Hf Hf O Hf O Hf O O O O Hf O Hf O O O Hf O O Hf O O O O O O Hf Hf O O O O Hf Hf O O O O O O O O O O Hf O O O O O Hf Hf Hf Hf O Hf O Hf O O O O O Hf O O O O Ge O Ge Ge Mo Mo O O O Mo O O O O Mo O O O O Ge O O O O", "tags": "1001000010000011101111011111001000101000010000101111001100011000011101012112222121111112122211222211221111112121212121112122212122112222121212211111111111111111111111111111", "positions_angstrom": [[10.03, 9.991, 10.762], [1.394, 6.51, 7.452], [8.62, 4.161, 5.194], [0.428, 6.556, 11.036], [8.257, 10.079, 8.734], [5.277, 7.773, 5.666], [3.845, 8.242, 6.234], [9.301, 0.424, 6.632], [5.074, 8.361, 10.173], [4.896, 7.31, 8.944], [1.675, 0.043, 8.82], [8.517, 4.153, 8.322], [9.757, 8.275, 7.366], [2.667, 0.768, 7.783], [8.448, 9.987, 10.363], [7.032, 2.254, 11.068], [8.328, 4.84, 14.906], [6.628, 7.547, 6.52], [4.256, 5.971, 9.628], [2.702, 0.21, 11.835], [4.038, 2.251, 9.922], [7.404, 7.614, 12.271], [4.367, 3.67, 6.237], [4.65, 8.316, 11.753], [7.962, 8.584, 11.087], [9.851, 5.483, 11.637], [8.365, 4.968, 11.222], [0.487, 7.849, 12.025], [2.022, 5.938, 6.069], [6.277, 7.185, 8.087], [5.678, 2.344, 11.96], [3.202, 4.806, 6.102], [3.911, 0.792, 6.772], [8.727, 9.536, 7.283], [6.552, 2.572, 9.535], [3.847, 7.892, 7.838], [0.117, 9.428, 12.182], [3.892, 2.138, 5.814], [4.679, 3.568, 7.826], [0.535, 7.675, 8.172], [0.061, 2.708, 6.363], [8.035, 3.425, 11.62], [7.195, 4.681, 5.864], [7.486, 8.92, 6.452], [1.434, 8.998, 8.416], [0.747, 5.16, 5.352], [7.064, 0.685, 13.854], [3.81, 9.864, 5.991], [10.49, 7.08, 9.574], [7.724, 0.782, 11.044], [5.967, 8.208, 12.679], [3.114, 1.722, 12.24], [7.202, 4.192, 7.402], [10.064, 4.243, 6.014], [7.29, 6.072, 11.746], [3.443, 5.713, 11.032], [5.148, 2.332, 8.755], [7.341, 6.294, 5.803], [0.371, 0.977, 8.618], [4.164, 2.687, 11.48], [2.318, 0.073, 10.278], [2.702, 7.331, 5.48], [9.688, 4.899, 7.465], [8.979, 2.593, 8.439], [5.714, 4.137, 5.386], [1.836, 5.78, 10.878], [3.837, 4.267, 11.639], [8.271, 5.004, 9.627], [9.943, 1.676, 7.487], [3.808, 6.956, 12.011], [5.21, 1.019, 7.768], [3.901, 9.674, 12.151], [10.449, 1.574, 24.971], [2.892, 0.65, 16.94], [7.254, 2.719, 20.826], [1.7, 3.968, 22.955], [3.452, 5.385, 23.436], [1.7, 2.722, 24.543], [8.706, 7.967, 24.546], [8.541, 1.076, 20.933], [6.952, 5.386, 23.436], [8.769, 4.393, 20.767], [1.837, 7.648, 20.504], [8.935, 10.02, 17.677], [10.332, 10.532, 21.331], [1.921, 4.057, 20.793], [7.032, 8.07, 20.828], [8.711, 9.216, 22.964], [9.538, 4.05, 18.727], [1.701, 6.495, 23.156], [10.452, 10.631, 23.449], [1.703, 9.217, 22.963], [10.569, 5.811, 17.934], [9.827, 2.621, 20.747], [10.456, 9.263, 24.926], [3.451, 9.265, 24.919], [8.701, 2.72, 24.541], [3.449, 4.018, 24.911], [6.5, 1.259, 16.794], [2.845, 6.951, 18.989], [10.45, 4.016, 24.916], [5.2, 1.247, 23.152], [10.74, 9.72, 16.913], [9.361, 8.784, 19.206], [4.209, 5.934, 17.605], [3.37, 10.307, 21.274], [5.222, 9.477, 20.711], [10.77, 3.007, 15.553], [5.203, 6.499, 23.148], [3.488, 2.844, 17.777], [6.949, 4.016, 24.907], [9.087, 6.908, 16.659], [3.449, 10.633, 23.445], [5.478, 3.771, 20.821], [3.456, 6.822, 24.964], [1.288, 7.436, 17.728], [8.703, 1.243, 23.157], [4.688, 7.919, 19.52], [3.503, 8.414, 17.465], [2.207, 9.137, 15.231], [3.451, 1.577, 24.967], [8.977, 1.075, 18.915], [1.699, 1.245, 23.158], [5.198, 3.973, 22.953], [6.951, 10.634, 23.445], [6.867, 10.573, 21.318], [6.953, 6.823, 24.964], [3.701, 2.668, 20.599], [8.707, 3.968, 22.955], [8.704, 6.496, 23.152], [5.474, 7.772, 17.482], [3.261, 1.245, 19.168], [5.2, 2.723, 24.537], [5.204, 7.969, 24.543], [10.452, 6.821, 24.969], [10.453, 5.383, 23.441], [9.486, 9.68, 13.298], [1.703, 7.968, 24.547], [4.76, 3.599, 15.862], [6.954, 9.265, 24.916], [3.539, 5.167, 21.182], [5.202, 9.221, 22.96], [6.949, 1.576, 24.965], [1.506, 9.487, 20.855], [6.935, 5.215, 21.291], [6.392, 6.633, 15.863], [7.175, 8.918, 18.078], [6.781, 6.545, 18.494], [3.532, 2.2, 16.018], [1.443, 2.432, 19.486], [10.277, 2.438, 18.883], [4.671, 4.236, 17.503], [2.042, 9.435, 16.869], [8.044, 6.468, 15.282], [1.392, 10.283, 12.656], [4.501, 1.111, 14.924], [1.707, 5.204, 19.052], [6.073, 0.361, 15.428], [10.841, 4.808, 16.301], [5.701, 3.993, 18.856], [4.962, 10.754, 19.238], [8.22, 7.458, 13.694], [7.914, 7.583, 19.432], [8.275, 10.143, 15.751], [10.609, 5.03, 21.357], [2.121, 2.636, 15.122], [9.152, 6.254, 19.616], [8.781, 0.429, 14.258], [9.64, 1.902, 14.309], [5.629, 9.212, 15.917], [1.929, 10.179, 19.045], [10.508, 2.005, 17.154]]}, "run_times": ["melt and quench of 2 cells with the learned potential PET-MAD, 64 runs (172 atoms): 2,213 to 8,244 s each on 4 vCPUs (AMD EPYC, Intel Xeon).", "r²SCAN relaxation, 128 runs (172 atoms): 115 to 1,035 s each on 16 vCPUs (AMD EPYC, Intel Xeon).", "HSE06 single point, 4 runs (172 atoms): 483 to 725 s each on 16 vCPUs (AMD EPYC, Intel Xeon)."]}